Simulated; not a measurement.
{"formula": "Ta7Nb", "space_group": "I4/mmm", "property": "relaxed structure and formation energy", "method": {"name": "r²SCAN", "program": "dft", "known_error": "On alloys and other crystals with few anions or none in our tests, it missed measured formation enthalpies by 0.05 eV per atom and volumes by 1.5% on average. Its competing phases and elements may have used any of our builds. Put on one zero, their energies agreed within 0.13 meV per atom in nine of ten, but about one magnetic run in fifty ended in another state."}, "notes": ["A learned potential took the relaxation's first steps, and DFT finished it. No distortion of lower symmetry was looked for, except any that an order of spins or orbitals brings, so the crystal may be unstable against one.", "The values with spin–orbit coupling rest on a further run, with no atom moved. All the others leave it out.", "The hull is built from a list of measured and predicted phases of these elements, in the same method. Most of those were relaxed by a learned potential and then loosely by DFT, which in a few left the potential's cell as it was.", "In our tests the cohesive energies of 22 transition metals missed by 0.4 eV per atom on average, and a compound carries its elements' errors in proportion.", "The states at the Fermi level are averaged over about 0.1 eV.", "A label such as Ta1 counts that element's sites, in the structure's order.", "The formation energy is relative to bcc Ta and bcc Nb.", "Our list of phases has no other structure of this formula, so none was compared."], "structure": {"cell": {"a": 4.674, "c": 13.217}, "sites": [["Ta", "2a", 0, 0, 0], ["Ta", "4e", 0, 0, 0.2485], ["Ta", "8g", 0, 0.5, 0.1247], ["Nb", "2b", 0, 0, 0.5]], "relaxed_in": "r²SCAN", "before_relaxation": {"source": "a calculated one from the Alexandria database", "space_group": "I4/mmm", "cell": {"a": 4.679, "c": 13.337}, "sites": [["Ta", "2a", 0, 0, 0], ["Ta", "4e", 0, 0, 0.2488], ["Ta", "8g", 0, 0.5, 0.1247], ["Nb", "2b", 0, 0, 0.5]]}}, "values": {"formation_energy_eV_per_atom": 0.0, "energy_above_hull_meV_per_atom": 9, "cohesive_energy_eV_per_atom": 7.77, "band_gap_eV": 0.0, "states_at_fermi_level_per_eV_per_atom": 1.26, "unenhanced_sommerfeld_coefficient_mJ_per_K2_per_mol_of_atoms": 2.97, "density_g_per_cm3": 15.64, "volume_Å3_per_atom": 18.05, "magnetic_order": "none", "formation_energy_with_spin_orbit_eV_per_atom": -0.001, "band_gap_with_spin_orbit_eV": 0.0, "states_at_fermi_level_with_spin_orbit_per_eV_per_atom": 1.29, "dimensions_of_bonding": 3, "is_polar": false, "nearest_neighbours_Å": {"Ta–Ta": 2.85, "Ta–Nb": 2.86}, "neighbours": {"Ta1": "10 Ta (8 at 2.86 and 2 at 3.28 Å) and 4 Nb at 3.31 Å", "Ta2": "13 Ta (8 at 2.85 to 2.88 and 5 at 3.28 to 3.31 Å) and 1 Nb at 3.32 Å", "Ta3": "12 Ta (6 at 2.85 to 2.88 and 6 at 3.30 to 3.31 Å) and 2 Nb at 2.86 Å", "Nb": "14 Ta (8 at 2.86, 4 at 3.31 and 2 at 3.32 Å)"}, "lowest_mixture_of_other_formulas": [{"formula": "Ta", "space_group": "P-42_1m", "share_of_atoms": 0.792, "formation_energy_eV_per_atom": -0.01, "lies_below_the_elements_reference": true, "structure_is_from": "the Materials Project"}, {"formula": "Ta2Nb3", "space_group": "C2/m", "share_of_atoms": 0.208, "formation_energy_eV_per_atom": -0.005, "structure_is_by_analogy": true}], "energy_above_that_mixture_meV_per_atom": 9}, "notes_on_the_results": {"notes": ["The relaxed crystal is itself among the listed phases, one from Alexandria.", "No lower state came from starting with parallel or opposed spins."]}, "run_times": {"relaxation_and_ground_state": ["The learned potential PET-MAD, first guess at the structure, which DFT may not use (8 atoms): 12 s on 4 vCPUs (AMD EPYC).", "r²SCAN single point, 17 runs (8 atoms): from 8 s (243 k-points, light settings) to 19 s (800 k-points) on 4 vCPUs (AMD EPYC), summing to 3.8 min.", "r²SCAN relaxation (8 atoms, 256 k-points, 5 steps): 13 s on 4 vCPUs (AMD EPYC).", "r²SCAN single point with band energies (8 atoms, 288 k-points, bands at 153 k-points): 18 s on 4 vCPUs (AMD EPYC).", "r²SCAN single point with density of states (8 atoms, 147 k-points, 1,176-point k-mesh for the density of states): 15 s on 4 vCPUs (AMD EPYC).", "r²SCAN+SOC single point with density of states (8 atoms, 147 k-points, 1,176-point k-mesh for the density of states): 15 s on 16 vCPUs (AMD EPYC).", "Together these used 23 vCPU-minutes."]}}